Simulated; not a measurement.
{"material": "amorphous SiO₂/largely crystalline HfO₂ with an oxide layer of Dy, at 10.9×10¹⁴ cations/cm²", "family": "thinner and thicker dipole layers between amorphous silica and largely crystalline hafnia", "design": {"dopant": "Dy", "codopant": null, "share": 50, "cations": 12}, "added_cations_1e14_per_cm2": {"Dy": 10.88}, "method": "Learned potentials made this structure. NEP89 quenched the two films, and PET-MAD relaxed them, and then, with every mass set to 25 u, melted the middle of the stack at 5000 K, held it at 3200 K for 4.5 ps, cooled it to 1400 K in 9 ps and then to 100 K, and relaxed it. r²SCAN in our DFT code at 500 eV (PAW, Γ point, dipole correction) then relaxed it for up to 12 steps, towards 0.12 eV/Å. Atoms tagged 0 stayed where the potentials put them, and those tagged 2 moved as one body. The undoped stacks' and crystalline oxides' values were calculated beforehand in our DFT code, with the same PAW files. A threshold shift is the vacuum step of a blank, which is the same stack with a layer of HfO₂, less this stack's. The learned potential is poor for open 4f shells, so it melted Y in place of Dy, and only the DFT relaxation tells the two apart. There Dy is trivalent, with its 4f electrons held in the core, so their levels are left out of the gap. The blank's layer has as many cations as this one. What HSE06 adds to the blank is taken from a blank with eight. No cell was tested for whether bonds still join the silica to the hafnia.", "check_against_measurements": "At this dose the method failed its check. With La, Al and Y, mean shifts from the blank were 0.37 V off, where predicting no shift gives 0.29, though the three came out in the measured order. From the stack with no layer, which wasn't the check's zero, they were 0.20 V off. The measured values were interpolated or scaled from other doses, and the other elements and quantities are unchecked at this one. Measured with Dy alone, in other stacks: about −0.25 V from a 1 nm cap, of which an unknown share reached the interface (Van Elshocht et al., Journal of Vacuum Science and Technology B 27, 209, 2009).", "limits": "There is no silicon channel, gate metal or fixed charge, and the layer was put at the interface by hand. The potentials have no explicit long-range electrostatics. PET-MAD's energies favour large dipoles more than r²SCAN's do, so it probably exaggerates differences between layers. The slab's free faces can set its gap. The melt's height is fixed by an assumed volume for each oxide, which the added thickness mostly repeats.", "note": "This is one small glass. Its step scatters from glass to glass by 0.6 to 1.2 V, depending on the layer, so only the mean of many is a prediction. A state's shares are as our DFT code divides it among the atoms, and another division would give other shares.", "caution": "Some of these results are doubtful; see the notes after them.", "zero_of_the_shifts": "The blank only adds HfO₂ to HfO₂, which should shift nothing, yet its vacuum step lies 0.41 ± 0.05 V from that of the stack with no layer, for an unknown cause. So the zero of these shifts is unsure by about that much, and those from the blank were mostly more negative than the measured ones.", "threshold_shift_of_all_cells_V": {"mean": -0.648, "standard_error": 0.07, "cells": 127, "mean_from_the_stack_with_no_layer": -0.243}, "r2SCAN": {"vacuum_step_hafnia_less_silica_eV": -0.033, "slab_gap_eV": 3.399, "highest_filled_state_shares": {"O": 0.95, "Si": 0.0, "Hf": 0.01, "Dy": 0.03}, "lowest_empty_state_shares": {"O": 0.58, "Si": 0.39, "Hf": 0.0, "Dy": 0.03}, "threshold_shift_V": -0.979, "largest_force_left_eV_per_angstrom": 0.28, "dopants": {"Dy": {"effective_coordination_number": 5.48, "oxygen_bond_angstrom": 2.285, "share_of_its_oxygens_on_Si": 0.51, "share_of_its_oxygens_on_Hf": 0.44}}, "Si_O_Si_bridges": 40, "oxygens_on_one_Si": 16, "O_O_bonds": 0}, "structure_from_the_learned_potentials": {"cell_angstrom": [10.5, 10.5, 31.0], "elements": "O O Si O O O O O O Si Si O Si Si Si O O O Si O O O Si O O O Si Si O O Si O O O Si O Si O O Si O O O O O Si O Si O Si Si O O Si Si Si O O O O O Si O O O O Si Si O O O O Hf O O Hf Hf O O Hf O O O Hf O O O O O O O O O Hf O O O Hf Hf O O Hf O Hf O O Hf O Hf O Hf O O O Hf O Hf Hf O O O O O Hf Hf O Hf Hf Hf Hf O O O O O O Hf O O O O Hf O O Dy O Dy O Dy O O O O O Dy Dy Dy Dy Dy Dy O O O O O Dy O Dy O O Dy O O O", "tags": "011110111000001011111011111000010110111000100010011000110110111011010101211221211111222112112222112221111222212121111222221121121111112211222222111111111111111111111111111111", "positions_angstrom": [[4.499, 5.243, 8.29], [2.009, 2.206, 9.732], [3.244, 4.548, 14.058], [8.618, 7.104, 11.138], [4.514, 5.482, 13.498], [5.368, 9.921, 8.12], [9.309, 9.105, 12.602], [0.49, 3.072, 12.243], [7.458, 5.132, 19.828], [0.792, 3.009, 8.94], [7.914, 2.068, 6.666], [8.447, 5.785, 8.799], [2.76, 0.124, 5.926], [0.438, 2.083, 6.156], [9.44, 6.33, 9.956], [2.792, 8.955, 5.512], [0.569, 7.263, 12.225], [1.437, 0.596, 11.755], [0.735, 8.075, 18.268], [0.095, 7.267, 9.348], [1.34, 1.614, 14.343], [0.823, 3.657, 5.771], [4.629, 6.819, 12.49], [6.172, 1.317, 10.066], [9.667, 9.762, 15.193], [4.898, 3.737, 10.403], [4.468, 1.909, 13.65], [3.788, 9.513, 8.313], [1.086, 4.467, 8.222], [6.609, 2.054, 5.661], [2.963, 7.455, 6.343], [4.987, 6.336, 10.946], [4.731, 3.863, 6.036], [5.689, 2.211, 12.502], [4.28, 5.18, 9.932], [4.02, 1.155, 5.507], [1.734, 7.019, 13.377], [7.208, 4.153, 14.875], [3.068, 7.463, 12.448], [8.201, 5.135, 7.342], [9.337, 1.757, 5.913], [6.716, 5.608, 6.773], [3.764, 8.876, 15.522], [8.079, 3.522, 7.37], [2.84, 0.066, 7.545], [6.01, 0.874, 8.536], [5.695, 7.741, 13.228], [5.057, 2.26, 6.193], [9.622, 5.495, 6.572], [9.765, 3.634, 11.288], [5.19, 2.258, 10.952], [3.342, 8.028, 7.82], [1.396, 0.926, 5.465], [5.08, 5.308, 6.761], [2.48, 0.876, 10.535], [9.003, 10.158, 13.78], [7.493, 1.018, 7.857], [3.89, 1.33, 11.099], [3.074, 4.167, 15.612], [1.676, 6.366, 6.36], [2.738, 5.51, 10.175], [9.388, 7.512, 12.504], [9.966, 2.88, 9.835], [4.261, 6.503, 5.962], [2.975, 9.801, 9.823], [1.897, 9.138, 17.803], [0.707, 5.04, 6.709], [0.676, 1.596, 12.875], [0.707, 1.94, 7.738], [3.436, 3.124, 13.295], [5.08, 1.998, 7.806], [10.148, 5.142, 10.824], [9.177, 4.709, 23.996], [5.137, 2.045, 18.801], [2.049, 5.052, 21.766], [3.925, 2.122, 25.101], [7.425, 2.123, 25.103], [7.992, 6.17, 16.569], [5.674, 6.071, 25.476], [2.11, 0.633, 18.527], [9.126, 7.448, 21.587], [7.816, 10.486, 19.521], [5.409, 7.504, 21.491], [9.109, 8.819, 20.03], [0.421, 8.845, 23.72], [9.178, 3.267, 25.525], [3.925, 8.845, 23.716], [5.24, 6.446, 16.204], [9.002, 3.014, 18.324], [3.929, 6.123, 23.517], [7.475, 7.761, 19.696], [0.267, 4.693, 19.907], [7.419, 8.844, 23.718], [9.17, 9.957, 24.003], [7.423, 6.125, 23.517], [9.171, 0.823, 25.475], [3.875, 3.744, 20.642], [0.284, 6.179, 21.367], [5.673, 9.961, 24.006], [7.43, 3.594, 23.709], [2.174, 3.264, 25.519], [0.461, 0.649, 21.396], [7.079, 2.654, 20.726], [8.219, 3.986, 16.662], [1.672, 1.83, 20.303], [0.426, 6.125, 23.516], [5.678, 4.711, 23.994], [5.674, 0.826, 25.482], [0.422, 7.368, 25.106], [9.189, 4.942, 21.881], [3.924, 7.369, 25.106], [5.778, 10.243, 21.709], [9.169, 8.513, 25.53], [5.822, 4.953, 21.854], [8.92, 3.648, 20.2], [4.7, 5.651, 19.326], [7.235, 6.514, 21.394], [0.424, 2.122, 25.099], [2.173, 6.069, 25.472], [3.928, 3.593, 23.707], [2.173, 0.822, 25.472], [0.421, 0.874, 23.516], [5.017, 8.295, 18.253], [7.494, 0.832, 21.373], [7.42, 7.369, 25.107], [2.839, 7.496, 20.977], [2.063, 3.68, 19.925], [2.173, 9.956, 24.001], [3.892, 9.138, 21.277], [4.033, 5.906, 21.285], [3.386, 0.817, 16.921], [2.317, 3.07, 18.042], [3.599, 10.229, 19.663], [9.145, 10.049, 21.818], [3.931, 0.874, 23.518], [2.173, 8.512, 25.528], [5.701, 3.755, 19.716], [1.93, 5.423, 13.629], [7.421, 0.875, 23.519], [0.426, 3.594, 23.705], [5.67, 8.516, 25.535], [2.177, 4.708, 23.994], [9.174, 6.071, 25.474], [5.676, 3.269, 25.52], [8.941, 0.388, 17.07], [1.336, 7.831, 14.677], [7.68, 2.38, 13.774], [10.107, 4.663, 16.092], [4.5, 2.822, 16.875], [9.714, 8.567, 17.812], [8.795, 2.196, 15.766], [0.392, 7.602, 19.806], [0.256, 10.256, 19.629], [7.442, 0.058, 13.856], [0.936, 2.996, 16.194], [5.655, 10.31, 18.592], [1.929, 7.439, 10.28], [6.388, 6.552, 18.126], [9.979, 6.849, 15.919], [5.55, 9.909, 14.925], [1.199, 6.786, 17.405], [9.467, 2.034, 21.266], [6.75, 10.369, 16.72], [3.853, 0.438, 13.768], [5.403, 2.01, 14.978], [3.507, 7.429, 17.024], [8.898, 6.819, 13.865], [6.674, 6.18, 14.681], [2.137, 10.018, 21.946], [6.313, 4.073, 17.668], [2.07, 10.18, 15.412], [9.65, 1.043, 13.114], [0.683, 0.957, 17.05], [8.371, 3.432, 11.993]]}, "structure_after_r2SCAN": {"cell_angstrom": [10.5, 10.5, 31.0], "elements": "O O Si O O O O O O Si Si O Si Si Si O O O Si O O O Si O O O Si Si O O Si O O O Si O Si O O Si O O O O O Si O Si O Si Si O O Si Si Si O O O O O Si O O O O Si Si O O O O Hf O O Hf Hf O O Hf O O O Hf O O O O O O O O O Hf O O O Hf Hf O O Hf O Hf O O Hf O Hf O Hf O O O Hf O Hf Hf O O O O O Hf Hf O Hf Hf Hf Hf O O O O O O Hf O O O O Hf O O Dy O Dy O Dy O O O O O Dy Dy Dy Dy Dy Dy O O O O O Dy O Dy O O Dy O O O", "tags": "011110111000001011111011111000010110111000100010011000110110111011010101211221211111222112112222112221111222212121111222221121121111112211222222111111111111111111111111111111", "positions_angstrom": [[4.499, 5.243, 8.29], [2.024, 2.205, 9.717], [3.498, 4.734, 13.941], [8.832, 7.3, 11.05], [4.773, 5.614, 13.383], [5.368, 9.921, 8.12], [9.441, 9.247, 12.652], [0.55, 3.165, 12.2], [8.137, 5.577, 19.673], [0.792, 3.009, 8.94], [7.914, 2.068, 6.666], [8.447, 5.785, 8.799], [2.76, 0.124, 5.926], [0.438, 2.083, 6.156], [9.508, 6.38, 9.89], [2.792, 8.955, 5.512], [0.819, 7.443, 12.07], [1.504, 0.655, 11.779], [1.309, 8.403, 18.139], [0.201, 7.201, 9.203], [1.553, 1.8, 14.267], [0.823, 3.657, 5.771], [4.914, 6.878, 12.292], [6.221, 1.27, 10.058], [9.944, 9.928, 15.249], [5.014, 3.692, 10.34], [4.681, 2.113, 13.633], [3.788, 9.513, 8.313], [1.086, 4.467, 8.222], [6.609, 2.054, 5.661], [2.963, 7.455, 6.343], [5.119, 6.317, 10.754], [4.731, 3.863, 6.036], [5.864, 2.23, 12.45], [4.348, 5.112, 9.918], [4.02, 1.155, 5.507], [2.032, 7.258, 13.214], [7.589, 4.389, 14.851], [3.362, 7.585, 12.258], [8.201, 5.135, 7.342], [9.337, 1.757, 5.913], [6.716, 5.608, 6.773], [4.089, 9.016, 15.35], [8.079, 3.522, 7.37], [2.84, 0.066, 7.545], [6.01, 0.874, 8.536], [6.128, 7.681, 12.874], [5.057, 2.26, 6.193], [9.622, 5.495, 6.572], [9.795, 3.696, 11.277], [5.275, 2.232, 10.947], [3.342, 8.028, 7.82], [1.396, 0.926, 5.465], [5.08, 5.308, 6.761], [2.53, 0.9, 10.544], [9.164, 10.272, 13.876], [7.493, 1.018, 7.857], [3.944, 1.353, 11.101], [3.399, 4.321, 15.487], [1.676, 6.366, 6.36], [2.809, 5.392, 10.234], [9.634, 7.679, 12.412], [9.97, 2.922, 9.831], [4.261, 6.503, 5.962], [3.01, 9.819, 9.813], [2.468, 9.477, 17.71], [0.707, 5.04, 6.709], [0.783, 1.711, 12.868], [0.707, 1.94, 7.738], [3.649, 3.303, 13.173], [5.08, 1.998, 7.806], [10.158, 5.207, 10.816], [9.823, 5.12, 23.873], [5.575, 2.5, 18.819], [2.658, 5.441, 21.659], [4.572, 2.534, 24.979], [8.072, 2.535, 24.981], [8.443, 6.518, 16.375], [6.32, 6.483, 25.354], [2.758, 0.958, 18.404], [9.746, 7.829, 21.451], [8.536, 10.926, 19.432], [6.027, 7.941, 21.438], [9.741, 9.207, 19.92], [1.068, 9.257, 23.597], [9.824, 3.678, 25.403], [4.571, 9.256, 23.594], [5.652, 6.559, 16.175], [9.61, 3.317, 18.18], [4.575, 6.535, 23.395], [8.017, 8.246, 19.611], [0.889, 5.072, 19.752], [8.066, 9.255, 23.596], [9.816, 10.369, 23.88], [8.069, 6.536, 23.395], [9.817, 1.235, 25.353], [4.449, 4.319, 20.4], [0.913, 6.552, 21.248], [6.319, 10.373, 23.883], [8.076, 4.006, 23.587], [2.82, 3.676, 25.397], [1.111, 1.046, 21.28], [7.717, 3.06, 20.548], [8.743, 4.337, 16.526], [2.406, 2.163, 20.221], [1.072, 6.537, 23.394], [6.324, 5.123, 23.872], [6.32, 1.238, 25.36], [1.068, 7.78, 24.983], [9.831, 5.315, 21.753], [4.57, 7.781, 24.983], [6.445, 10.7, 21.491], [9.815, 8.924, 25.408], [6.453, 5.357, 21.705], [9.546, 4.053, 20.04], [5.392, 6.264, 19.231], [7.848, 6.932, 21.263], [1.07, 2.533, 24.977], [2.819, 6.481, 25.35], [4.574, 4.005, 23.585], [2.82, 1.234, 25.35], [1.067, 1.286, 23.394], [5.936, 9.009, 17.483], [8.196, 1.279, 21.276], [8.066, 7.78, 24.984], [3.454, 7.912, 20.862], [2.638, 4.025, 19.776], [2.819, 10.368, 23.878], [4.518, 9.535, 21.229], [4.634, 6.337, 21.169], [4.094, 1.046, 16.831], [2.875, 3.346, 17.922], [4.25, 10.441, 19.513], [9.801, 10.45, 21.718], [4.577, 1.286, 23.396], [2.819, 8.924, 25.406], [6.32, 4.208, 19.602], [2.196, 5.673, 13.588], [8.067, 1.286, 23.397], [1.072, 4.006, 23.583], [6.317, 8.927, 25.412], [2.823, 5.12, 23.872], [9.82, 6.483, 25.352], [6.322, 3.68, 25.398], [9.474, 0.898, 17.106], [1.626, 8.186, 14.428], [7.886, 2.516, 13.842], [10.598, 5.057, 16.057], [5.03, 3.236, 16.817], [10.275, 8.898, 17.762], [9.42, 2.591, 15.632], [1.037, 7.946, 19.69], [0.899, 10.629, 19.541], [7.616, 0.168, 14.121], [1.346, 3.288, 16.069], [6.334, 10.859, 18.718], [2.055, 7.342, 10.128], [7.027, 7.033, 17.951], [10.423, 7.232, 15.794], [5.773, 10.434, 15.518], [1.751, 7.16, 17.213], [10.12, 2.45, 21.118], [7.279, 11.427, 16.876], [4.071, 0.681, 13.92], [5.688, 2.375, 14.888], [4.1, 7.775, 16.988], [9.273, 6.915, 13.77], [7.013, 6.416, 14.537], [2.773, 10.423, 21.836], [6.887, 4.435, 17.628], [2.418, 10.378, 15.293], [9.767, 1.158, 13.167], [1.292, 1.253, 16.966], [8.393, 3.45, 11.943]]}, "notes_on_the_results": {"known_limit": "Where our DFT code holds a lanthanide's 4f shell in the core, it uses pslibrary's PAW files with an added f projector. That projector was set by agreement with VASP, so a repeat in VASP isn't wholly independent. "}, "run_times": ["melt and quench of 2 cells with the learned potential PET-MAD, 64 runs (174 atoms): 2,479 to 5,408 s each on 4 vCPUs (AMD EPYC, Intel Xeon).", "r²SCAN relaxation in our DFT code, 127 runs (174 atoms): 151 to 1,354 s each on 16 vCPUs (AMD EPYC, Intel Xeon).", "HSE06 single point in our DFT code, 4 runs (174 atoms): 646 to 1,273 s each on 16 vCPUs (AMD EPYC, Intel Xeon)."]}